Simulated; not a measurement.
{"formula": "CdP2", "space_group": "I4_122", "property": "point defect", "of": {"defect": "O on P's site"}, "method": {"name": "HSE06 supercell at one k-point, with the atoms held where r²SCAN left them after a search in PBEsol, and corrected for its size", "program": "VASP 6.6.1, with our DFT code for the band gap and the permittivities, and pydefect 0.10.1 for the correction"}, "notes": ["Charges from +1 to −1 were calculated, in a supercell of 48 atoms whose images lie 11.0 Å apart. There, at one mean-value k-point, away from Γ, VASP relaxed twelve defect structures with PBEsol, and then, with r²SCAN, the best at each charge that the defect held. A relaxation stops, often at its first step in the second functional, once it is predicted to gain under 4 meV more in the first or 8 meV in the second, and that gain is counted. One that runs out of steps may have up to 50 meV left. The size correction (after Kumagai and Oba) uses a static permittivity of 12.7 to 14.9 by axis.", "Only the nearest neighbours are listed, so longer bonds may be left out."], "caution": "Some of these results are doubtful; see the notes after them.", "structure": {"cell": {"a": 7.75, "c": 4.481}, "sites": [["Cd", "4a", 0, 0, 0], ["P", "8f", 0.4234, 0.25, 0.125]], "relaxed_in": "r²SCAN", "starting_structure": "a calculated one from the Alexandria database"}, "values": {"host_band_gap_eV": 1.37, "stable_charges": [1, -1], "further_charges_may_be_stable": true, "transition_levels": [{"charges": "+1/-1", "above_valence_band_eV": 1.33, "below_conduction_band_eV": 0.04}]}, "ground_state": {"method": "r²SCAN", "program": "our DFT code", "energy_above_hull_meV_per_atom": 20, "magnetic_order": "none"}, "notes_on_the_results": {"notes": ["VASP then ran HSE06 on three of the defect's structures and on the perfect cell, with the atoms held. Those are the states that were stable in r²SCAN or might become so, and the hybrid hasn't tested any other charge. The valence-band top is the perfect cell's highest level, moved by r²SCAN's step from its k-point to the true top, and the gap of 1.4 eV is HSE06's by our DFT code.", "As the Fermi level rises through the gap, the defect's charge goes from +1 to −1. (+1/−1) lies 1.33 eV above the valence-band top and 0.04 eV below the conduction-band bottom. It takes more than one electron at once, but there the charge 0 lies 0.02 eV higher by a hydrogen-like estimate, so near that a negative U isn't shown.", "Counting from the valence-band top, the study from r²SCAN's energies, in the same gap, has (+1/−1) at 1.19 eV.", "At a charge of +1, it has 2 P at 1.71 Å, where P had 2 P at 2.21 Å and 2 Cd at 2.63 Å (of which 2 Cd are now 3.13 to 3.20 Å away), and lies 0.5 Å off the site. At a charge of −1, it has 1 P at 1.61 Å and 2 Cd at 2.39 to 2.43 Å, where P had 2 P at 2.21 Å and 2 Cd at 2.63 Å (of which 1 P is now 3.21 Å away), and lies 0.7 Å off the site, and one Cd atom has moved 1.0 Å towards the defect's site.", "The level (+1/−1) lies so near the conduction-band bottom that the charge −1 may not be stable.", "The remaining notes are on the crystal's structure and ground state.", "The crystal lies 20 meV per atom above another structure of this formula, one from the Materials Project in space group P4_12_12.", "At its size, the gap in r²SCAN is typically 20 to 40% too narrow, by our tests, and can be under half the real one."], "on_the_method": {"known_error": "Twenty donors' levels were 0.13 eV from measured ones on average, but the eight deeper than 0.1 eV were 0.3 off and the worst 1.2."}}, "run_times": {"this_property": ["Our DFT code, r²SCAN single point (6 atoms, 81 k-points): 5 s on 4 vCPUs (AMD EPYC).", "Our DFT code, HSE06 single point with band energies (6 atoms, 6×6×6 k-mesh, bands at 1 k-point): 45 s on 16 vCPUs (AMD EPYC).", "Our DFT code, r²SCAN single point with band energies (6 atoms, 192 k-points, bands at 4 k-points): 8 s on 4 vCPUs (AMD EPYC).", "Our DFT code, r²SCAN DFPT Γ-point phonons, permittivity and Born charges with their ground state (6 atoms, 108 k-points, 9×9×9 k-mesh for the density and further k-points of its own for the field's response): 92 s on 4 vCPUs (AMD EPYC).", "pydefect, finite-size charge corrections, 13 runs: 2 to 3 s each on 4 vCPUs (AMD EPYC), summing to 32 s.", "Its runs, timed or not, include those on the perfect crystal, and the semilocal search for the defect's structures."]}}